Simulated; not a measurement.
{"formula": "CdPtF6", "space_group": "R-3", "property": "refractive index and optical absorption", "method": {"name": "r²SCAN by independent particles, moved to HSE06's gap, without excitons, local fields, phonons or spin–orbit coupling", "program": "dft", "known_error": "In our tests on 54 crystals with direct gaps over 1.2 eV, it missed the refractive index measured below the gap by 3% on average, while Abbe numbers were about a quarter too high, and absorption near the edge was often only half the measured."}, "notes": ["If p, d or f levels of Pt form a band edge, spin–orbit coupling mixes them, which can brighten a weak or forbidden transition, though not one that parity forbids.", "If this gap lies between the filled and the empty d levels of Pt, excitations within that shell can absorb light far below it.", "The onsets share the error of HSE06's gap. We have no test on such crystals, and in our tests on nine compounds of Pd, Pt or Ir without moments, none an oxide, fluoride or chloride, HSE06 missed the measured gap by 0.3 eV on average, either way.", "Coordinates of k are in the reciprocal axes of the conventional cell.", "The remaining notes are on the crystal's structure and ground state.", "In our tests on compounds of Rh, Ir, Pd, Pt or Au with oxygen or a halogen, the gap in r²SCAN was typically 30 to 50% narrower than HSE06's, which may itself be too wide.", "With spin–orbit coupling a gap in r²SCAN is usually too narrow, so it needn't be nearer the real one than the gap without."], "caution": "Some of these results are doubtful; see the notes after them.", "structure": {"cell": {"a": 5.105, "c": 14.668}, "sites": [["Cd", "3a", 0, 0, 0], ["Pt", "3b", 0, 0, 0.5], ["F", "18f", -0.0114, 0.3019, 0.578]], "relaxed_in": "r²SCAN", "starting_structure": "a measured one from the Crystallography Open Database"}, "values": {"refractive_index_at_long_wavelengths": 1.68, "electronic_permittivity": 2.83, "refractive_index_at_589_nm": 1.71, "refractive_index_at_589_nm_by_polarisation": {"across c": 1.7, "along c": 1.72}, "birefringence_at_long_wavelengths": 0.022, "birefringence_at_589_nm": 0.025, "abbe_number": 38, "onset_of_direct_absorption_at_1_per_μm_eV": 4.68, "onset_above_band_gap_eV": 0.23, "onset_of_direct_absorption_at_10_per_μm_eV": 4.92, "direct_absorption_at_589_nm_per_μm": 0, "efficiency_of_an_ideal_solar_cell_0.5_μm_thick_by_direct_absorption_percent": 0.0}, "ground_state": {"method": "r²SCAN", "program": "dft", "energy_above_hull_meV_per_atom": 0, "magnetic_order": "none"}, "notes_on_the_results": {"notes": ["Every transition is moved up by 1.63 eV, which makes the least direct gap 4.46 eV, as in HSE06. That is also its band gap.", "The transition across r²SCAN's least direct gap, at the zone-boundary point k = (0, 0.5, 1), is forbidden or nearly so: its Kane energy 2|p|²/m is under 0.01 eV. No transition at that point up to 3.0 eV higher has a mean Kane energy of 1 eV.", "The polarisations' onsets lie close together: their spread, from where one reaches 1 per μm to where all do, is 0.03 eV.", "Up to 11 eV, the mean ε₂, smoothed, has peaks of 1.2 at 5.1 eV, 4.0 at 7.7 eV and 5.6 at 8.5 eV.", "Spin–orbit coupling, which is left out, narrows the least direct gap by 0.14 eV, and may move the onsets by as much."]}, "run_times": {"this_property": ["HSE06 single point with band energies (8 atoms, 98 k-points, bands at 2 k-points): 13 s on 16 vCPUs (AMD EPYC).", "r²SCAN single point with independent-particle optics, 2 runs (8 atoms, 196 k-points): 8 s (1 k-point for the optics, 19 empty bands) and 71 s (30 empty bands) on 4 vCPUs (AMD EPYC).", "Together these used 8.7 vCPU-minutes."]}}